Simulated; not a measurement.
{"formula": "Ti6C2N", "space_group": "P4_2/mnm", "property": "Bader charges", "method": {"name": "r²SCAN, with Bader's analysis of the density", "program": "our DFT code", "known_error": "In our tests on over 100 crystals, our DFT code's and VASP's mean charges of an element differed by 0.01 e in the median, and by about 0.3 e at most, in perchlorates, where our DFT code's match a calculation with all the electrons."}, "notes": ["Sites are numbered by element in the order of the structure's list, and are given only where an element's atoms differ by 0.05 e or more.", "A Bader charge is not an oxidation state: in a salt it's usually smaller, and in an alloy it also counts how the atoms share the space.", "Our own script averages the atoms' charges, and gives any maximum of the density on a bond between two like atoms of a non-metal or metalloid to those atoms.", "Electrons between the atoms, as in an electride, count as an atom's unless the density has a maximum there."], "values": {"mean_charges_e": {"Ti": 1.15, "C": -2.42, "N": -2.06}, "charges_of_unlike_sites_e": {"Ti1": 1.07, "Ti2": 1.19}, "mean_basin_volumes_Å3": {"Ti": 12.2, "C": 15.0, "N": 12.3}}, "structure": {"cell": {"a": 4.986, "c": 9.289}, "sites": [["Ti", "4f", 0.297, 0.297, 0], ["Ti", "8j", 0.2985, 0.2985, 0.3361], ["C", "4e", 0, 0, 0.3322], ["N", "2a", 0, 0, 0]], "relaxed_in": "r²SCAN", "starting_structure": "a calculated one from the Alexandria database"}, "ground_state": {"method": "r²SCAN", "program": "our DFT code", "energy_above_hull_meV_per_atom": 4, "magnetic_order": "none"}, "run_times": {"this_property": ["Our DFT code, r²SCAN single point with Bader charges (18 atoms, 384 k-points): 43 s on 4 vCPUs (AMD EPYC)."]}}